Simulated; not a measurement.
{"formula": "Pb2Cu(PO4)2", "space_group": "C2/m", "property": "magnetic ordering temperature, exchange couplings and magnons", "method": {"name": "r²SCAN+U (U = 3 eV on Cu) fit to collinear orders' energies, with a classical Monte Carlo", "program": "The DFT code and UppASD 6.0.2", "known_error": "Our tests had too few crystals with such spins to give its error."}, "notes": ["The couplings are from the energies of collinear orders, with the relaxed crystal held. 10 runs were made, in cells of up to 26 atoms. The k-meshes have 30 to 36 points.", "They are fitted to E = −Σ J e·e over pairs of unit vectors, so a positive J favours parallel spins. There are 5 couplings, out to 8.4 Å, which take in those of longer bonds. They have as many terms as there are energies, so nothing tests the fit.", "Without a U, this fit gave KCuF₃ five times its measured temperature, so with spins on Cu its temperatures may be far too high.", "The Curie–Weiss temperature is much rougher than an ordering temperature, and can have the wrong sign where couplings compete.", "A coupling's neighbours are the number of such pairs that an atom of its first site has, on average.", "With the same couplings, quantum spins S would have mean-field and Curie–Weiss temperatures (S + 1)/S times as large as these classical ones.", "With a U the couplings and magnons may still be too strong. Classical spins order too low, which can hide that in the temperature.", "The values leave out spin–orbit coupling.", "The remaining notes are on the crystal's structure and ground state.", "In our tests on ten oxides and oxychlorides of divalent Cu, the gap in r²SCAN with a U missed measured ones by 0.4 eV on average, and was from 1.0 too narrow to 0.4 too wide.", "r²SCAN+U can choose the wrong magnetic order, or give one to a crystal that really has none.", "Where Cu is beyond divalent, the gap and the moments can be false: r²SCAN with a U gave both to LaCuO₃, whose films are paramagnetic metals (Wang et al., arXiv:2504.07369, 2025)."], "caution": "Some of these results are doubtful; see the notes after them.", "values": {"neel_temperature_K": null, "mean_field_temperature_K": 45, "curie_weiss_temperature_K": -46, "model_keeps_the_order": true, "magnon_bandwidth_meV": 23, "fastest_magnon_speed_km_per_s": 18, "mean_spins_with_what_they_induce_μB": {"Cu": 1.0}, "chief_couplings": [{"pair": "Cu–Cu", "distance_Å": 5.12, "neighbours": 2, "spins": "opposed", "J_meV": -5.82}, {"pair": "Cu–Cu", "distance_Å": 6.35, "neighbours": 4, "spins": "half opposed", "J_meV": -0.03}, {"pair": "Cu–Cu", "distance_Å": 6.68, "neighbours": 2, "spins": "opposed", "J_meV": 0.0}, {"pair": "Cu–Cu", "distance_Å": 8.01, "neighbours": 4, "spins": "half opposed", "J_meV": 0.0}, {"pair": "Cu–Cu", "distance_Å": 8.41, "neighbours": 4, "spins": "parallel", "J_meV": 0.0}]}, "structure": {"cell": {"a": 11.627, "b": 5.118, "c": 6.676, "beta": 105.47}, "sites": [["Pb", "4i", 0.334, 0, 0.2883], ["Cu", "2a", 0, 0, 0], ["P", "4i", 0.3583, 0, 0.7956], ["O", "4i", 0.2305, 0, 0.6531], ["O", "4i", 0.4484, 0, 0.6647], ["O", "8j", 0.1261, 0.2566, 0.0601]], "relaxed_in": "r²SCAN+U (U = 3 eV on Cu)", "starting_structure": "a calculated one, made by putting other elements into a structure from the Materials Project or the Crystallography Open Database and relaxing it with the learned potential PET-OMat"}, "ground_state": {"method": "r²SCAN+U", "program": "dft", "energy_above_hull_meV_per_atom": 5, "magnetic_order": "antiferromagnetic"}, "notes_on_the_results": {"notes": ["All of one atom's couplings add up to: Cu +11.6 meV. In such a sum each counts as positive where it favours this order. In the model, parallel spins lie 12 meV per spin above this order, with the structure held.", "In the model this order is stable against every small turn, so no spiral, canting or other order lies lower.", "In a classical Monte Carlo (UppASD) it orders at 2.0 K, against 45 K in mean field. Its couplings of over a twentieth of the strongest join the spins only into chains. The Monte Carlo's figure then rests on what little holds the order together, and on the shape of the sample that was simulated, so it isn't given as a value. Whether and where the real crystal orders would also depend on quantum fluctuations and on the anisotropy, which is left out.", "The magnons are from linear spin-wave theory without anisotropy. The long waves' speed in the slowest direction couldn't be settled."]}, "run_times": {"this_property": ["r²SCAN+U single point, 10 runs (26 atoms, spin-polarised): from 12 s to 33 s (both of those: 32 k-points) on 16 vCPUs (Intel Xeon), summing to 3.0 min.", "UppASD, classical Heisenberg Monte Carlo temperature scan with the model's ground state and spin waves (2 spins and 16 couplings per cell, supercells of some thousands of spins): 29 s on 16 vCPUs (AMD EPYC).", "Together these used 55 vCPU-minutes."]}}